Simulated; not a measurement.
{"formula": "HgGa2Se4", "space_group": "I-4", "property": "electric field gradients and quadrupole couplings", "method": {"name": "r²SCAN+rVV10", "program": "dft", "known_error": "These runs use's own PAW data, which differ from the ground state's."}, "notes": ["The gradients are for atoms at rest. Vzz is the tensor's principal value of largest size. A coupling is the size of eQVzz/h, for the isotope's tabulated quadrupole moment Q (Stone, IAEA, INDC(NDS)-0833, 2021). A site's number counts its element's sites in the structure's order.", "Spin–orbit coupling is left out, which can move the gradients at and beside Hg. In our tests it moved some heavy elements' by next to nothing, and Bi's in Bi₂Se₃ by over half.", "We haven't compared a gradient at Hg with measurement, so the known error doesn't cover it.", "The remaining notes are on the crystal's structure and ground state.", "The gap in r²SCAN+rVV10 is typically 20 to 30% too narrow, by our tests.", "With spin–orbit coupling a gap in r²SCAN+rVV10 is usually too narrow, so it needn't be nearer the real one than the gap without."], "structure": {"cell": {"a": 5.756, "c": 10.782}, "sites": [["Hg", "2a", 0, 0, 0], ["Ga", "2b", 0, 0, 0.5], ["Ga", "2c", 0, 0.5, 0.25], ["Se", "8g", 0.2227, 0.24, 0.64]], "relaxed_in": "r²SCAN+rVV10", "starting_structure": "a calculated one from the Materials Project"}, "values": {"sites": {"Hg": {"Vzz_1e21_V_per_m2": 4.38, "asymmetry": 0.0, "Vzz_axis": "along c", "isotope": "201Hg", "quadrupole_coupling_size_MHz": 41.0, "highest_NQR_line_MHz": 20.5}, "Ga1": {"Vzz_1e21_V_per_m2": -1.45, "asymmetry": 0.0, "isotope": "69Ga", "quadrupole_coupling_size_MHz": 6.01, "highest_NQR_line_MHz": 3.01}, "Ga2": {"Vzz_1e21_V_per_m2": 1.74, "asymmetry": 0.0, "isotope": "69Ga", "quadrupole_coupling_size_MHz": 7.19, "highest_NQR_line_MHz": 3.59}, "Se": {"Vzz_1e21_V_per_m2": -16.6, "asymmetry": 0.5}}}, "ground_state": {"method": "r²SCAN+rVV10", "program": "dft", "energy_above_hull_meV_per_atom": 0, "magnetic_order": "none"}, "run_times": {"this_property": ["r²SCAN+rVV10 single point with electric field gradients (7 atoms, 245 k-points): 25 s on 4 vCPUs (Intel Xeon)."]}}